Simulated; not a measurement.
{"title": "A matched pair for the selective deposition of In₂O₃: InMe₃, with aniline as the inhibitor, on TiN(100) and on SiO₂", "precursor": "InMe₃ [trimethylindium]", "inhibitor": "aniline", "co-reactant": "H₂O [water]", "series": ["Selective deposition: each precursor, after aniline, on two surfaces. The first is bare TiN(100), and the second is amorphous SiO₂ with 4.1 OH per nm²"], "method": "Plane-wave PAW DFT, on periodic slabs. Learned potentials quenched any glass and proposed the poses and paths, and r²SCAN+rVV10 refined the lowest, so it gives the structures, bond lengths and charges. The other functionals' energies are single points on those structures, with hybrids only where the slab has a gap. A lower pose or path may exist, and only a few sorts of first reaction were searched. On a layer those were up to three sorts at what is left of the surface, and one attack on the inhibitor.", "known_errors": "Such calculations failed our test of whether they predict a measured selectivity. A kinetic rule, which we fixed beforehand, turned their energies into a call of growth on one surface, on the other, or with no selectivity. It was right for 22 of 50 published cases (44%), where always saying “no selectivity” is right for 25. Of the 25 selective cases it got 6 and had 3 backwards, and it called 9 of the other 25 selective. Where all the functionals agreed it was right for 19 of 38. On 24 further cases it got 11, as does that same guess. This tests the slabs, the energies and that rule together, and says nothing of any one energy's accuracy. The simpler comparisons of rates that are given here weren't tested themselves, and neither they nor the methods' agreement should be read as a forecast of whether or where a film grows. Each surface is one small, ideal patch, which is taken to stay as it is. A rate is that of the most reactive site that was found, however scarce, so a face with few such sites can seem as reactive as one with many. Steps, grain boundaries, dirt, later reactions, the precursor's decomposition in the gas and the growth of nuclei are left out, so a ratio of first steps' rates isn't a film's selectivity. This method's transition states missed our check against measurements: r²SCAN+rVV10 put 18 of 19, mostly of small molecules on silicon and metals, lower against the gas than experiments do, and was off by 0.38 eV on average (76% of their mean size, or 3.7 decades in a rate at 250 °C), and rev-vdW-DF2 by 0.30 eV (59%). A second check judged r²SCAN+rVV10's mean errors by pass marks that we fixed beforehand. Its measurements are mostly of small molecules, and its desorptions mostly of weakly bound ones, near 200 K. The 55 free-energy barriers to desorption from metals were 22% off, mostly too high, which passes, but is no better than guessing one value for all (rev-vdW-DF2 was 30% off, mostly too low, and misses). Without Au and Ag r²SCAN+rVV10's error is 32%, which would miss. The 31 on bare oxides and graphite were 18% off, which passes (rev-vdW-DF2 was 29% off, and misses). The 20 prefactors of desorption were 1.5 decades off, mostly too high, which only just passes, but is no better than guessing one value for all. The 16 free-energy barriers to a first reaction on metals were 26% off, mostly too low, which misses (rev-vdW-DF2 was 26% off, mostly too low, and misses). The 14 free-energy barriers to a layer's decomposition on metals were 51% off, mostly too high, which misses, and is no better than guessing one value for all (rev-vdW-DF2 was 50% off, and misses). The worst was four times too high, in a perfect layer that left its fragments no free site, and 3 more layers gave no value. The 10 chances that a precursor reacts at a collision were 4.2 decades off, too high in 8, which misses, and is no better than guessing one value for all (rev-vdW-DF2 was 4.0 decades off, too high in 8, and misses). About half of those references are our estimates from the dose that saturates a face, whereas the calculation is for its best site. The 12 chances that H₂ or CH₄ reacts at a collision with a metal were 1.6 decades off, too high in 12, which passes (rev-vdW-DF2 was 1.0 decades off, too high in 10, and passes). The 43 full layers' densities were 27% off, which misses. On metals the outcome was right for 42 of 43 molecules that react on heating, and 18 of 27 that leave whole, which misses. Another 5 of its slowest cases hadn't ended. No rate was checked for a precursor of Mo, Ru or Hf, on a native oxide, or for any precursor on a layer. The SiO₂ slab isn't in its lowest form. The values here count from the slab as it was prepared, unless they say otherwise.", "definitions": "Energies are electronic ones, in eV, with no zero-point term. A binding energy, a top and a reaction energy count from the surface and the molecule apart, and are negative where they lie lower. A reaction's top is its highest saddle, or what stands in for one, and its products may lie higher still. Its barrier is that top above the whole molecule's bound state, as it's given. No barrier was searched between that state and the gas or a path's start, so the desorption barrier is taken as the binding's size. A reaction's values are those of the site where its path was followed, and its product may lie lower at another. A table of the fastest reaction's rates takes each method's own fastest at each temperature. But on a layer each reaction's way in from the gas was followed too, and gives the top where it's the harder step. A layer's loss counts from the intact layer, with any co-reactant apart. It's that of one of the better-held molecules, so a weaker one may go sooner, and the last ones later. A method that has no value for it is given r²SCAN+rVV10's in the fates. Those and the uptakes are a freshly dosed layer's, before any co-reactant. A star marks what is bound to the surface, and ·H a molecule or ligand that has taken up a hydrogen.", "rates": {"about": "Rates are by transition-state theory, from each named method's energies on r²SCAN+rVV10's structures, with a value for each temperature. The spread is the range of the methods' logarithms. rev-vdW-DF2 and optB88-vdW are close kin, so their agreement shows little. Gases are ideal, with their translation, rigid rotation, symmetry number and spin. Calculated vibrations are r²SCAN+rVV10's harmonic ones, of the whole molecule and of the surface's light atoms that it engages. A small imaginary one counts as real, and any under 50 cm⁻¹ is raised to that. Estimated vibrations come from a rule of ours, which turns a gas's rigid motions into soft vibrations and is fitted to calculated ones, so their prefactors are only typical ones. On 919 calculated states, most of them outside that fit, it misses the free energy's thermal part by 12% on average (about 13-fold in a rate at 280 °C), and by far more with bulky ligands, so it's shifted to match a like calculated state where there is one. For a bulky precursor that is bonded or reacting on an insulator's layer, that shift instead comes from fits of ours to how tightly its structure is held, made on about 4,000 calculated states. With each face left out in turn, they miss those states' thermal part by 5% on average (about threefold in a rate at 250 °C). They're less sure in the most crowded states, and at a top that is no saddle. On a conductor's layer the same fits are used, and are less sure, since they were made on insulators. They're corrected there by half of their mean miss on the clean face, for that precursor or else for others. Every site is taken to cover 0.2 nm², to match the calculated one, to ignore its neighbours and to trap each molecule that strikes it while it's empty. Desorption follows from that by detailed balance. “At once” marks a constant over kT/h, about 10¹³ s⁻¹, where this theory fails and no spread is given. A reaction's rate is how fast an unreacted site is converted for good, if that were its only reaction. A product can fall back until its by-product leaves, or until a further step uses it up, which is assumed to take a second. Only the time that a site spends unreacted is counted, so a rate can exceed that step's. A layer's group that leaves as a molecule counts as lost only once it's in the gas. An H atom that splits off an arriving molecule on a metal is assumed not to return. The rate includes the wait for a molecule, so it can't exceed the collisions, and methods that all reach that limit may still differ on the barrier. Tunnelling, other conformers and a weakly bound molecule's free gliding are left out, so the spread isn't the whole error. These are single steps on an ideal face, and not rates of growth.", "celsius": [150, 250, 350], "pressures_Pa": {"precursor": 10, "inhibitor": 100, "co-reactant": 100}}, "surfaces": {"TiN(100)": {"is": "bare TiN(100)", "work_function_eV": {"r²SCAN+rVV10": 2.79}}, "SiO₂": {"is": "amorphous SiO₂ with 4.1 OH per nm²", "note": "This is one patch of 1.5 nm² of one glass, whose sites differ from each other and from other patches'. It has strained small rings, and hollows about 5 Å deep.", "slab's_band_edges_from_the_vacuum_eV": {"r²SCAN+rVV10": {"highest_filled": -8.15, "lowest_empty": -1.93}, "HSE06-D3(BJ)": {"highest_filled": -9.09, "lowest_empty": -1.75}}}}, "precursor_on_the_clean_surfaces": {"TiN(100)": {"cell": "1.16 nm², 104 atoms before the gas, 3×3 k-points and 510 eV", "whole_molecule": {"held_by": "1 bond between its In and the face's N", "shortest_distances_Å": {"its In to the face's N": 2.33}, "bader_charge_of_the_bound_molecule_e": -0.14, "binding_energy_eV": {"r²SCAN+rVV10": -1.48, "rev-vdW-DF2": -1.13, "optB88-vdW": -1.27, "spread": "0.35 eV (24%)"}, "vibrations": "calculated", "desorption": {"log10_prefactor_per_second_at_250_C": 18.1, "log10_rate_constant_per_second": {"r²SCAN+rVV10": [1.6, 4.8, 6.9], "rev-vdW-DF2": [5.8, 8.2, 9.8], "optB88-vdW": [4.2, 6.8, 8.6], "spread": [4.2, 3.4, 2.9]}}}, "fastest_reaction_by_r²SCAN+rVV10_at_250_C": {"equation": "InMe₃ → InMe₂* + Me*", "doubts": ["Some of these results are doubtful; see the notes after them."], "sort": "scission of its In–Me bond", "lengths_at_its_top_Å": {"In–C, parting": 2.92}, "bader_charge_of_the_gas's_atoms_at_its_end_e": -0.89, "reaction_energy_eV": {"r²SCAN+rVV10": -1.25, "rev-vdW-DF2": -0.82, "optB88-vdW": -1.05, "spread": "0.43 eV (34%)"}, "vibrations": "calculated", "log10_prefactor_per_second_at_250_C": 13.0, "notes_on_the_results": {"doubts": ["By r²SCAN+rVV10 at 250 °C its product mostly falls back, so its rate rests on the assumed further step, and would be higher if that is quicker.", "Its reaction energy is that of a lower form of the product, to which no way was calculated."]}}, "other_reactions": [{"equation": "InMe₃ → C₃H₈In* + H*, by C–H scission, with the H going to the face's N", "r²SCAN+rVV10": {"reaction_energy_eV": -0.22}, "notes_on_the_results": {"doubts": ["At 250 °C its product mostly falls back."]}}, {"equation": "InMe₃ → C₃H₈In* + H*, by C–H scission, on the face's metal atoms", "r²SCAN+rVV10": {"reaction_energy_eV": -0.53}}]}, "SiO₂": {"cell": "1.45 nm², 101 atoms before the gas, 1×1 k-points and 540 eV", "whole_molecule": {"held_by": "1 bond between its In and the face's O", "shortest_distances_Å": {"its In to the face's O": 2.47}, "bader_charge_of_the_bound_molecule_e": 0.03, "binding_energy_eV": {"r²SCAN+rVV10": -0.85, "rev-vdW-DF2": -0.62, "optB88-vdW": -0.82, "HSE06-D3(BJ)": -0.8, "ωB97M-V": -0.85, "spread": "0.23 eV (27%)"}, "vibrations": "calculated", "desorption": {"log10_prefactor_per_second_at_250_C": 17.9, "log10_rate_constant_per_second": {"r²SCAN+rVV10": [9.2, 10.9, 12.0], "rev-vdW-DF2": [11.9, "at once", "at once"], "optB88-vdW": [9.6, 11.2, 12.3], "HSE06-D3(BJ)": [9.8, 11.4, 12.4], "ωB97M-V": [9.2, 10.9, 12.0], "spread": [2.7, null, null]}}}, "fastest_reaction_by_r²SCAN+rVV10_at_250_C": {"equation": "O–H* + InMe₃ → O–InMe₂* + CH₄", "sort": "exchange of its Me with the face's O–H", "lengths_at_its_top_Å": {"O–H, parting": 1.18, "In–C, parting": 2.36, "H–C, forming": 1.48, "In–O, forming": 3.19}, "reaction_energy_with_the_by_product_in_the_gas_eV": {"r²SCAN+rVV10": -1.96, "rev-vdW-DF2": -1.82, "optB88-vdW": -2.0, "HSE06-D3(BJ)": -1.85, "ωB97M-V": -1.85, "spread": "0.18 eV (9%)"}, "desorption_barrier_of_the_by_product_eV": {"r²SCAN+rVV10": 0.15, "rev-vdW-DF2": 0.12, "optB88-vdW": 0.19, "HSE06-D3(BJ)": 0.16, "ωB97M-V": 0.16, "spread": "0.07 eV (47%)"}, "vibrations": "calculated", "log10_prefactor_per_second_at_250_C": 12.7}}}, "inhibitor_on_the_clean_surfaces": {"TiN(100)": {"cell": "1.16 nm², 104 atoms before the gas, 3×3 k-points and 510 eV", "whole_molecule": {"held_by": "1 bond between its N and the face's Ti", "shortest_distances_Å": {"its N to the face's Ti": 2.37}, "bader_charge_of_the_bound_molecule_e": -0.05, "binding_energy_eV": {"r²SCAN+rVV10": -1.35, "rev-vdW-DF2": -1.16, "optB88-vdW": -1.31, "spread": "0.19 eV (14%)"}, "vibrations": "calculated", "desorption": {"log10_prefactor_per_second_at_250_C": 17.6, "log10_rate_constant_per_second": {"r²SCAN+rVV10": [2.8, 5.7, 7.6], "rev-vdW-DF2": [5.0, 7.5, 9.1], "optB88-vdW": [3.2, 6.0, 7.9], "spread": [2.2, 1.8, 1.5]}}}, "fastest_reaction_by_r²SCAN+rVV10_at_250_C": {"equation": "aniline → NHPh* + H*, by N–H scission, with the H going to the face's N", "doubts": ["Some of these results are doubtful; see the notes after them."], "sort": "scission of its N–H bond at the face's N", "lengths_at_its_top_Å": {"N–H, parting": 1.37, "H–N, forming": 1.25}, "bader_charge_of_the_gas's_atoms_at_its_end_e": -0.31, "reaction_energy_eV": {"r²SCAN+rVV10": -0.71, "rev-vdW-DF2": -0.42, "optB88-vdW": -0.57, "spread": "0.29 eV (41%)"}, "vibrations": "calculated and estimated", "log10_prefactor_per_second_at_250_C": 12.7, "notes_on_the_results": {"doubts": ["By r²SCAN+rVV10 at 250 °C its H could return within a second, so its rate holds only if that H is carried off."]}}, "other_reactions": [{"equation": "aniline → C₆H₆N* + H*, by C–H scission, on the face's metal atoms", "doubts": ["Some of these results are doubtful; see the notes after them."], "r²SCAN+rVV10": {"reaction_energy_eV": -0.55}, "notes_on_the_results": {"doubts": ["Its reaction energy is that of a lower form of the product, to which no way was calculated."]}}, {"equation": "aniline → C₆H₆N* + H*, by C–H scission, with the H going to the face's N", "r²SCAN+rVV10": {"reaction_energy_eV": -0.03}, "notes_on_the_results": {"doubts": ["At 250 °C its product mostly falls back."]}}]}, "SiO₂": {"cell": "1.45 nm², 101 atoms before the gas, 1×1 k-points and 540 eV", "whole_molecule": {"held_by": "1 hydrogen bond between its N and the face's H", "shortest_distances_Å": {"its N to the face's H": 1.73}, "bader_charge_of_the_bound_molecule_e": 0.11, "binding_energy_eV": {"r²SCAN+rVV10": -1.13, "rev-vdW-DF2": -1.03, "optB88-vdW": -1.3, "HSE06-D3(BJ)": -1.16, "ωB97M-V": -1.17, "spread": "0.27 eV (24%)"}, "vibrations": "calculated", "desorption": {"log10_prefactor_per_second_at_250_C": 17.4, "log10_rate_constant_per_second": {"r²SCAN+rVV10": [7.5, 9.0], "rev-vdW-DF2": [6.3, 8.5, 9.9], "optB88-vdW": [5.8, 7.7], "HSE06-D3(BJ)": [7.2, 8.8], "ωB97M-V": [7.1, 8.7]}}}, "fastest_reaction_by_r²SCAN+rVV10_at_250_C": {"equation": "OH* + aniline → NHPh* + H₂O", "doubts": ["Some of these results are doubtful; see the notes after them."], "sort": "condensation of its N–H with the face's O–H group", "lengths_at_its_top_Å": {"N–H, parting": 1.34, "O–H, parting": 1.34, "Si–N, forming": 1.85, "H–O, forming": 1.18}, "desorption_barrier_of_the_by_product_eV": {"r²SCAN+rVV10": 0.5, "rev-vdW-DF2": 0.38, "optB88-vdW": 0.46, "HSE06-D3(BJ)": 0.39, "ωB97M-V": 0.47, "spread": "0.12 eV (24%)"}, "vibrations": "calculated", "log10_prefactor_per_second_at_250_C": 11.8, "notes_on_the_results": {"doubts": ["An approximate top stands in for its transition state, so its rate is rough.", "Its top is a saddle that a separate search of ours found, and wasn't converged again here."]}}, "other_reactions": [{"equation": "aniline → NHPh* + H*, by N–H scission, opening one of the face's Si–O bonds", "r²SCAN+rVV10": {"reaction_energy_eV": -0.46}, "notes_on_the_results": {"doubts": ["At 250 °C its product mostly falls back."]}}]}}, "inhibitor_layers": {"TiN(100)": {"form": "a layer of C₆H₆N from aniline, held by N–Ti bonds (aniline → C₆H₆N* + ½ H₂)", "doubts": ["Some of these results are doubtful; see the notes after them."], "molecules_in_the_cell": 8, "height_Å": 6.5, "bonds_to_the_face": {"N–Ti": {"for_each_molecule": 1.0, "mean_Å": 1.97}}, "share_of_the_face_hidden_from_above": 0.92, "widest_opening_from_above_Å": 0.9, "widest_opening_with_one_missing_Å": 2.0, "energy_of_adding_the_first_eV": {"r²SCAN+rVV10": -1.27, "rev-vdW-DF2": -0.99, "optB88-vdW": -1.19, "spread": "0.28 eV (22%)"}, "loss_by_H₂O": {"equation": "C₆H₆N* + H₂O → aniline + OH*", "note": "In r²SCAN+rVV10 its top is crossed far faster than this, and the rate is set by the escape of what leaves.", "reaction_energy_with_the_by_product_adsorbed_eV": {"r²SCAN+rVV10": -1.43, "rev-vdW-DF2": -1.23, "optB88-vdW": -1.3, "spread": "0.20 eV (14%)"}, "reaction_energy_with_the_by_product_in_the_gas_eV": {"r²SCAN+rVV10": 0.3, "rev-vdW-DF2": 0.34, "optB88-vdW": 0.52, "spread": "0.22 eV (73%)"}, "the_same_with_the_product_settled_to_a_lower_form_which_the_rates_do_not_use_eV": {"r²SCAN+rVV10": 0.02, "rev-vdW-DF2": 0.1, "optB88-vdW": 0.26, "spread": "0.24 eV"}, "vibrations": "calculated"}, "notes_on_the_results": {"doubts": ["The program warned of the cell with 4 molecules (density in vacuum).", "The program warned of the cell with 5 molecules (density in vacuum).", "The program warned of the cell with 6 molecules (density in vacuum).", "The program warned of the cell with 7 molecules (density in vacuum).", "The program warned of the cell with 8 molecules (density in vacuum).", "The program warned of the cell with 9 molecules (density in vacuum).", "The program warned of the layer with a hole (density in vacuum)."]}}, "SiO₂": {"form": "a layer of C₆H₆N from aniline, held by N–Si bonds, in place of some of the face's OH (aniline + OH* → C₆H₆N* + H₂O)", "molecules_in_the_cell": 5, "molecules_per_nm2": 3.4, "bonds_to_the_face": {"N–Si": {"mean_Å": 1.7}}, "hydrogen_bonds": {"the face's O–H to its N": {"for_each_molecule": 0.2, "mean_Å": 1.78}, "its N–H to the face's O": {"for_each_molecule": 0.2, "mean_Å": 2.17}}, "share_of_the_face_hidden_from_above": 0.81, "widest_opening_from_above_Å": 3.2, "widest_opening_with_one_missing_Å": 4.3, "energy_of_adding_the_first_eV": {"r²SCAN+rVV10": 0.11, "rev-vdW-DF2": 0.12, "optB88-vdW": -0.07, "HSE06-D3(BJ)": -0.05, "ωB97M-V": 0.0, "spread": "0.19 eV (173%)"}, "notes_on_the_results": {"doubts": ["By r²SCAN+rVV10 this form wouldn't be taken up in 100 s at 100 Pa and then stay for a second, between 100 and 300 °C, so the layer may not form.", "At 200 °C, with the inhibitor at 100 Pa and what it gives off at 0.1 Pa, this layer's free energy is about 0.4 eV a cell above that of a layer of 1 molecule, by r²SCAN+rVV10 and a lone molecule's thermal terms. So it would fill only with more of the inhibitor, or less of that gas."]}}}, "precursor_on_a_full_layer": {"TiN(100)": {"cell": "1.78 nm², with 264 atoms in the slab and its layer, 2×2 k-points and a cutoff of 510 eV", "not_searched": ["The clean face's reaction InMe₃ → C₃H₈In* + H*, by C–H scission, with the H going to the face's N wasn't searched here.", "The products of scission of one of its C–H bonds on the face's metal atoms didn't keep their bonds as DFT relaxed them."], "whole_molecule": {"held_by": "no bond or hydrogen bond, going by distances", "shortest_distances_Å": {"its In to an inhibitor's C": 2.91}, "height_of_its_In_above_the_undisturbed_layer's_highest_heavy_atom_Å": 2.4, "bader_charge_of_the_bound_molecule_e": -0.03, "binding_energy_eV": {"r²SCAN+rVV10": -0.58, "rev-vdW-DF2": -0.44, "optB88-vdW": -0.61, "spread": "0.17 eV (29%)"}, "vibrations": "estimated", "desorption": {"log10_prefactor_per_second_at_250_C": 16.3, "log10_rate_constant_per_second": {"r²SCAN+rVV10": [10.7, 11.8, 12.5], "rev-vdW-DF2": [12.4, "at once", "at once"], "optB88-vdW": [10.3, 11.5, 12.3], "spread": [2.1, null, null]}}}, "other_reactions": [{"equation": "InMe₃ → InMe₂* + Me*", "notes_on_the_results": {"doubts": ["It rises to its products, with no saddle.", "At 250 °C its product mostly falls back."]}}]}, "SiO₂": "It wasn't calculated, since this layer isn't shown to stay at any of these temperatures, by any of the methods."}, "precursor_on_a_layer_with_one_molecule_missing": {"TiN(100)": {"cell": "1.78 nm², with 251 atoms in the slab and its layer, 2×2 k-points and a cutoff of 510 eV", "not_searched": ["The clean face's reaction InMe₃ → C₃H₈In* + H*, by C–H scission, with the H going to the face's N wasn't searched here.", "The products of scission of one of its C–H bonds on the face's metal atoms didn't keep their bonds as DFT relaxed them."], "whole_molecule": {"held_by": "bonding of its C to the face's Ti", "shortest_distances_Å": {"its C to the face's Ti": 2.65}, "height_of_its_In_above_the_undisturbed_layer's_highest_heavy_atom_Å": -1.5, "bader_charge_of_the_bound_molecule_e": -0.01, "binding_energy_eV": {"r²SCAN+rVV10": -1.02, "rev-vdW-DF2": -0.81, "optB88-vdW": -1.06, "spread": "0.25 eV (25%)"}, "vibrations": "estimated", "desorption": {"log10_prefactor_per_second_at_250_C": 19.4, "log10_rate_constant_per_second": {"r²SCAN+rVV10": [8.5, 10.6, 12.0], "rev-vdW-DF2": [10.9, 12.6, "at once"], "optB88-vdW": [8.0, 10.2, 11.6], "spread": [2.9, 2.4, null]}}}, "fastest_reaction_by_r²SCAN+rVV10_at_250_C": {"equation": "[C₆H₆N]* + InMe₃ → Me* + [C₆H₆N]InMe₂*, where the inhibitor's group is in square brackets", "doubts": ["Some of these results are doubtful; see the notes after them."], "sort": "an attack at the N that anchors the inhibitor, with a ligand going to the face's Ti", "lengths_at_its_top_Å": {"In–C, parting": 2.91, "In–N, forming": 2.3, "C–Ti, forming": 2.2}, "reaction_energy_eV": {"r²SCAN+rVV10": -0.63, "rev-vdW-DF2": -0.28, "optB88-vdW": -0.55, "spread": "0.35 eV (56%)"}, "vibrations": "estimated", "log10_prefactor_per_second_at_250_C": 12.4, "notes_on_the_results": {"doubts": ["By r²SCAN+rVV10 at 250 °C its product mostly falls back, so its rate rests on the assumed further step, and would be higher if that is quicker."]}}, "other_reactions": [{"equation": "InMe₃ → InMe₂* + Me*", "doubts": ["Some of these results are doubtful; see the notes after them."], "r²SCAN+rVV10": {"reaction_energy_eV": -0.3}, "notes_on_the_results": {"doubts": ["At 250 °C its product mostly falls back.", "The single point of the reaction's top lies 0.08 eV below the run that made its structure, so the two are probably in different electronic states."]}}]}, "SiO₂": "It wasn't calculated, since this layer isn't shown to stay at any of these temperatures, by any of the methods."}, "comparison": {"about": "These are calculated steps on ideal slabs, and no forecast of whether or where a film grows, even where the methods agree. A rule that we built on such steps called 22 of 50 published cases of selective deposition rightly (44%), where always saying “no selectivity” gets 25. What follows comes from the same states as the rates above. The precursor's uptake is how often an empty site gains it for at least a second. Where the bound molecule stays that long, every collision is assumed to count, less any that a calculated saddle before that state turns back. Otherwise it's the collisions times the chance of its likeliest reaction that leaves its central atom there. It has a range where a product can fall back or carry that atom off, or where the whole molecule, if it ignored its neighbours, would fill most sites but leaves within a second, as the further step that uses that state up takes a second or no time. Where r²SCAN+rVV10 has a by-product leave within that second, its calculated exit is the further step, and gives no range. By our own criterion the inhibitor stays where a lone molecule takes the layer's form within 100 s at 100 Pa, and then can't return to the gas within a second. A form that loses an H to a metal, or an acidic one to a bare metallic nitride's N or a metal's adsorbed O (whose hop to the metal is assumed), stays instead unless it's over 0.2 eV uphill in free energy, with that H adsorbed or gone as H₂ at 0.1 Pa, and always where we lack the H's energy. The layer is then taken to be complete, unless heat removes one of its molecules, or takes one over the top of a scission on a metal (other than a β hydrogen's), within a second, which may only thin it, and the precursor then has no rate. Nor has it where a form that wouldn't last crosses such a top, or loses one of two fragments other than H, sooner than it returns to the gas. Otherwise, where no form stays the surface is taken to be clean, though a few molecules may still break there, and where only another form does, whose layer wasn't calculated, the precursor has no rate. A layer is full by our own cut-off on what a further molecule gains, and a missing molecule's site is as it was before the inhibitor came. Further bonds, cross-links and reactions of a molecule's leftover ligands are left out, and only a few sorts of loss were searched. A form that has given off a by-product is assumed not to return, though on a hydroxylated oxide it might, by taking a neighbouring OH's proton.", "the_inhibitor's_fate": {"TiN(100)": {"note": "These leave out its decomposition, which has no calculated rate.", "r²SCAN+rVV10": ["stays unless it decomposes", "stays unless it decomposes", "stays unless it decomposes"], "rev-vdW-DF2": ["stays unless it decomposes", "stays unless it decomposes", "stays unless it decomposes"], "optB88-vdW": ["stays unless it decomposes", "stays unless it decomposes", "stays unless it decomposes"]}, "SiO₂": {"r²SCAN+rVV10": ["reacts too slowly to stay", "reacts too slowly to stay", "reacts too slowly to stay"], "rev-vdW-DF2": ["reacts too slowly to stay", "reacts too slowly to stay", "reacts too slowly to stay"], "optB88-vdW": ["reacts too slowly to stay", "reacts too slowly to stay", "reacts too slowly to stay"], "HSE06-D3(BJ)": ["reacts too slowly to stay", "reacts too slowly to stay", "reacts too slowly to stay"], "ωB97M-V": ["reacts too slowly to stay", "reacts too slowly to stay", "reacts too slowly to stay"]}}, "log10_of_the_precursor's_uptake_on_TiN(100)_over_that_on_SiO₂": {"without the inhibitor": {"r²SCAN+rVV10": ["-4.1 to 0.0", "-6.8 to 0.1", "-7.6 to 0.4"], "rev-vdW-DF2": ["-9.2 to -0.3", "-10.4 to -0.6", "-9.6 to -0.5"], "optB88-vdW": ["-6.5 to 0.0", "-8.8 to -0.1", "-9.5 to -0.3"], "spread": [2.0]}}, "at_250_C": {"without the inhibitor": "By r²SCAN+rVV10, on TiN(100) the precursor is taken up by reacting (InMe₃ → InMe₂* + Me*), at about 10^-3 s⁻¹, or at about 10^4 s⁻¹ if that product, which can fall back, is used up at once. On SiO₂ the precursor is taken up by reacting (O–H* + InMe₃ → O–InMe₂* + CH₄), at about 10^4 s⁻¹. Its calculated uptake is left undecided between the two by all 3 methods."}}, "run_times": {"about": "Measured hours of all the calculations that this pair draws on, most of which other records share. A card is a GPU.", "programs": ["dft", "dft", "PET-MAD-S 1.6.0", "simple-dftd3 1.7"], "r²SCAN+rVV10": {"core_hours": 1483.33}, "rev-vdW-DF2": {"core_hours": 205.17}, "optB88-vdW": {"core_hours": 235.5}, "HSE06-D3(BJ)": {"core_hours": 9.75, "card_hours": 0.09}, "ωB97M-V": {"core_hours": 24.81, "card_hours": 0.16}, "searches, and other runs": {"core_hours": 786.87, "card_hours": 0.26}}}